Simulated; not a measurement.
{"formula": "Cu2MgSnSe4", "space_group": "I-4", "property": "dielectric response", "method": {"name": "r²SCAN perturbation theory, at 0 K", "program": "dft", "known_error": "In our tests against measurements, in r²SCAN, electronic permittivities were typically 5% off (81 crystals)."}, "notes": ["The remaining notes are on the crystal's structure and ground state.", "The ground state's two gaps alone don't show whether spin–orbit coupling has inverted the bands.", "r²SCAN puts Cu's and Ag's filled d levels too high, so such a compound's gap is typically 0.6 to 1.1 eV too narrow, and can close."], "caution": "Some of these results are doubtful; see the notes after them.", "values": {"static_permittivity": null, "electronic_permittivity": null, "ionic_permittivity": null, "refractive_index": null, "principal_refractive_indices": null, "birefringence": null, "reflectance_below_the_gap": null, "electronic_polarisability_Å3_per_formula_unit": null, "static_permittivity_tensor": null, "electronic_permittivity_tensor": null, "born_charges_e": null, "infrared_active_frequencies_cm-1": null, "permittivity_that_each_adds": null, "other_optical_frequencies_cm-1": null, "highest_polar_longitudinal_frequency_cm-1": null}, "structure": {"cell": {"a": 5.754, "c": 11.597}, "sites": [["Cu", "2a", 0, 0, 0], ["Cu", "2c", 0, 0.5, 0.25], ["Mg", "2b", 0, 0, 0.5], ["Sn", "2d", 0, 0.5, 0.75], ["Se", "8g", 0.2267, 0.25, 0.1239]], "relaxed_in": "r²SCAN", "starting_structure": "a calculated one from the Open Quantum Materials Database"}, "ground_state": {"method": "r²SCAN", "program": "dft", "energy_above_hull_meV_per_atom": 21, "magnetic_order": "none"}, "notes_on_the_results": {"notes": ["The k-mesh may be coarse for the vibrations. It wasn't refined further, since a small error in their forces would change the static permittivity by under 4%.", "The numbers that follow are only as calculated, and are too unsure to count as results. In r²SCAN the least direct gap is only 0.27 eV, which is too small for us to rely on the response to a field.", "Electronic permittivity ε∞, with the ions held: 11.34 in the plane of a and b and 11.13 along c, with a mean of 11.27. Well below the gap and above the vibrations, the mean gives a refractive index of 3.357, and the birefringence is 0.033, with the lower index for a field along c. The least direct gap is only 0.27 eV in r²SCAN, whose gaps are usually too narrow, so the electronic permittivity and the figures that follow from it may be too large. In our tests r²SCAN's ε∞ was 7% above measurement in GaAs, but 29% in Cu₂O, whose band edge has d states.", "Born charges in e, as means over directions: Cu1 +1.00, Cu2 +1.02, Mg +1.93 (principal values +1.81, +1.81 and +2.19), Sn +2.91, Se −1.72 (principal values −2.47, −1.61 and −1.07).", "Static permittivity, with the ions free and the cell held: 13.5 in the plane of a and b and 13.7 along c, with a mean of 13.6. Of the 2.29 that the ions add to the mean permittivity, 0.54 comes from the vibration at 215 cm⁻¹ (kinetic energy 57% Se and 43% Sn), 0.42 from that at 285 cm⁻¹ (81% Mg and 19% Se) and 0.30 from that at 178 cm⁻¹ (63% Se and 35% Cu). The lowest vibration that adds 0.1 or more is at 160 cm⁻¹ (51% Cu and 37% Se), and adds 0.13. The polar vibrations' mean frequency, weighted by what each adds and taken over inverse squares, is 200 cm⁻¹. That leaves out those under 86 cm⁻¹, which together add only 0.10.", "Optical vibrations at Γ, without the longitudinal shift, in cm⁻¹: 59* (×2), 75*, 83* (×2), 86*, 144* (×2), 160*, 165, 169, 178* (×2), 184, 187*, 215* (×2), 221*, 279*, 285* (×2). Those marked * are infrared-active. The lowest optical vibration's kinetic energy is 54% Cu and 38% Se, and the highest one's 81% Mg and 19% Se. With the field that a long polar wave brings, the highest frequency in any direction is 293 cm⁻¹.", "Spin–orbit coupling may invert the bands, and these values, which leave it out, could then be far off."]}, "run_times": {"this_property": ["r²SCAN DFPT Γ-point phonons, permittivity and Born charges with their ground state (8 atoms, 200 k-points, 10×10×10 k-mesh for the density and further k-points of its own for the field's response): 1.9 min on 16 vCPUs (AMD EPYC)."]}}